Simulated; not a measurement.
{"formula": "C22H25NO5S", "space_group": "P1", "property": "refractive index and optical absorption", "method": {"name": "r²SCAN+rVV10 by independent particles, moved to HSE06's gap, without excitons, local fields, phonons or spin–orbit coupling", "program": "dft", "known_error": "In our tests on three crystals of molecules or rare-gas atoms the refractive index was 6 to 9% too high, partly because their relaxed cells are denser than the measured ones."}, "notes": ["Local fields, which are strong in a molecule or a molecular ion, would lower the index most along its bonds, and can halve the birefringence, though they hardly changed a carbonate's.", "The onsets rest on HSE06's gap, which is too narrow in such crystals, and leave out excitons, which lower a real edge and so take back much of that error, or reverse it. In our two tests, that gap lay 0.3 and 0.4 eV above the measured edge of absorption.", "Coordinates of k are in the reciprocal axes of the conventional cell.", "The remaining notes are on the crystal's structure and ground state.", "In a crystal of molecules, the gap in r²SCAN+rVV10 was typically 35 to 45% narrower than by G₀W₀ in our tests."], "structure": {"cell": {"a": 5.476, "b": 8.818, "c": 10.635, "alpha": 78.99, "beta": 78.48, "gamma": 89.16}, "sites": [["C", "1a", 0, 0, 0], ["C", "1a", 0.0217, 0.439, 0.3928], ["C", "1a", 0.0326, 0.5376, 0.2731], ["C", "1a", 0.0343, 0.0469, 0.2133], ["C", "1a", 0.1679, 0.8354, 0.4744], ["C", "1a", 0.2127, 0.9101, -0.0012], ["C", "1a", 0.2141, 0.6436, 0.6735], ["C", "1a", 0.243, 0.9549, 0.2116], ["C", "1a", 0.245, 0.8147, 0.6073], ["C", "1a", 0.334, 0.8877, 0.1034], ["C", "1a", 0.2925, 0.3628, 0.8923], ["C", "1a", 0.4196, 0.5395, 0.6178], ["C", "1a", 0.4204, 0.5193, 0.8333], ["C", "1a", 0.5216, 0.0265, 0.6095], ["C", "1a", 0.5729, 0.5735, 0.9202], ["C", "1a", 0.6491, 0.3179, 0.3685], ["C", "1a", 0.6622, 0.4145, 0.2476], ["C", "1a", 0.823, 0.2282, 0.574], ["C", "1a", 0.8301, 0.3288, 0.4423], ["C", "1a", 0.8535, 0.5255, 0.1995], ["C", "1a", 0.8723, 0.0238, 0.8859], ["C", "1a", 0.9144, 0.0682, 0.1082], ["H", "1a", 0.0288, 0.6039, 0.6681], ["H", "1a", 0.1653, 0.4474, 0.4482], ["H", "1a", 0.1095, 0.8799, 0.6651], ["H", "1a", 0.1811, 0.6241, 0.2376], ["H", "1a", 0.1865, 0.3259, 0.8264], ["H", "1a", 0.1648, 0.37, 0.9839], ["H", "1a", 0.2819, 0.8566, 0.9152], ["H", "1a", 0.3424, 0.4278, 0.6117], ["H", "1a", 0.4994, 0.8182, 0.1021], ["H", "1a", 0.4289, 0.2749, 0.9131], ["H", "1a", 0.4527, 0.5847, 1.0128], ["H", "1a", 0.5299, 0.5908, 0.5219], ["H", "1a", 0.4976, 0.2334, 0.4047], ["H", "1a", 0.5203, 0.4031, 0.1918], ["H", "1a", 0.6445, 0.822, 0.5638], ["H", "1a", 0.6622, 0.6848, 0.8719], ["H", "1a", 0.6872, 0.2681, 0.65], ["H", "1a", 0.7145, 0.0999, 0.8992], ["H", "1a", 0.717, 0.4905, 0.9392], ["H", "1a", 0.7516, 0.1402, 0.1101], ["H", "1a", 0.8017, 0.9139, 0.8722], ["H", "1a", 0.8645, 0.6018, 0.1054], ["H", "1a", 1.0065, 0.2261, 0.5988], ["H", "1a", 1.0035, 0.072, 0.7961], ["H", "1a", 0.9649, 0.1007, 0.2966], ["O", "1a", 0.2359, 0.6314, 0.8061], ["O", "1a", 0.3551, 0.1123, 0.6435], ["O", "1a", 0.5789, 0.5195, 0.7097], ["O", "1a", 0.7652, 0.0684, 0.5751], ["O", "1a", 0.967, 0.7903, 0.4634], ["N", "1a", 0.4895, 0.8768, 0.601], ["S", "1a", 0.4023, 0.9293, 0.343]], "relaxed_in": "r²SCAN+rVV10", "starting_structure": "a measured one from the Crystallography Open Database"}, "values": {"refractive_index_at_long_wavelengths": 1.71, "electronic_permittivity": 2.92, "refractive_index_at_589_nm": 1.74, "refractive_index_at_589_nm_by_polarisation": {"at 17° from b": 1.66, "at 36° from a": 1.74, "at 25° from c": 1.83}, "birefringence_at_long_wavelengths": 0.15, "birefringence_at_589_nm": 0.17, "abbe_number": 29, "onset_of_direct_absorption_at_1_per_μm_eV": 4.7, "onset_above_band_gap_eV": 0.0, "onset_of_direct_absorption_at_10_per_μm_eV": 4.75, "direct_absorption_at_589_nm_per_μm": 0, "efficiency_of_an_ideal_solar_cell_0.5_μm_thick_by_direct_absorption_percent": 0.0}, "ground_state": {"method": "r²SCAN+rVV10", "program": "dft", "energy_above_hull_meV_per_atom": 178, "magnetic_order": "none"}, "notes_on_the_results": {"notes": ["Every transition is moved up by 0.88 eV, which makes the least direct gap 4.70 eV, as in HSE06. That is also its band gap.", "The transition across r²SCAN+rVV10's least direct gap, at the zone-boundary point k = (0.5, −0.5, 0), is weak: its Kane energy 2|p|²/m is 0.40 eV, as a mean over polarisations. The first transition at that point whose mean Kane energy is 1 eV or more lies 0.46 eV higher. But absorption is strong just above that gap, so the transition across the least direct gap doesn't describe the edge.", "Some polarisation reaches 1 per μm at 4.70 eV, and at 5.13 eV all of them do, a spread of 0.43 eV. The first polarisation lies at 28° from c and the last at 24° from b, 81° apart. In between, the strongest absorption falls back to 0.05 per μm, at 4.96 eV.", "Up to 12 eV, the mean ε₂, smoothed by 0.1 eV, has peaks of 0.69 at 4.8 eV, 4.5 at 6.2 eV and 1.7 at 8.5 eV.", "The remaining notes are on the crystal's structure and ground state.", "Its volume ends 6% smaller than in the measured structure from which it began. The calculation leaves out thermal and zero-point expansion."]}, "run_times": {"this_property": ["HSE06 single point with band energies (54 atoms, 16 k-points, bands at 5 k-points): 41 s on 16 vCPUs (AMD EPYC).", "r²SCAN+rVV10 single point with independent-particle optics (54 atoms, 40 k-points, 201 bands, k·p interpolation between the k-points): 50 s on 16 vCPUs (AMD EPYC).", "r²SCAN+rVV10 single point with independent-particle optics (54 atoms, 40 k-points, 1 k-point for the optics, 80 empty bands): 36 s on 16 vCPUs (AMD EPYC).", "Together these used 34 vCPU-minutes."]}}